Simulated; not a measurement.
{"fragment": "OH", "formula": "HO", "covered_by": "O*, 7 in the cell, or 6.2 a nm²", "face": "Mo(110)", "about": "Part of a network of reactions for the thermal atomic layer deposition of Mo on itself. The slab was cut from the crystal at rev-vdW-DF2's lattice (a = 3.149 Å), and is 6.7 Å thick, with its lowest 50% of atoms held. In rev-vdW-DF2's tests of this slab with Cl, CO and an adatom, a finer k-mesh than the energies' moved an energy of adsorption by up to 0.03 eV (1.5%), a wider cell (where the site was the same) by 0.02 eV (0.8%), and more held layers by 0.02 eV (0.9%), where the percentages are of those energies' mean size. ", "method": "Plane-wave PAW DFT in our DFT code. rev-vdW-DF2 made the structures and vibrations, from starts that learned potentials proposed, and r²SCAN+rVV10, optB88-vdW and RPBE are single points on those structures. optB88-vdW is close kin to rev-vdW-DF2, so their agreement shows little. RPBE has no dispersion, so it binds large fragments too weakly, to the slab and to each other. A star marks what is adsorbed. Energies are electronic, with no zero-point energy unless they say so. PET-MAD ran with D3 dispersion. The slab is Mo64, with its lowest 32 atoms held, in a cell of 1.12 nm² by 22.5 Å, with a dipole correction. Its k-mesh is 2×2 shifted for structures and 3×3 for energies, which are extrapolated from a Gaussian smearing of 0.2 eV. Each energy had a search for lower electronic states. rev-vdW-DF2's also tested for a magnet, and the other methods have spin only where it found one. In a bond or a structure the slab's atoms are marked (s) and the layer's (l), and z is from the slab's highest atom under the layer alone. Atoms count as bonded within 1.22 times the sum of their covalent radii plus 0.1 Å, and hollows of different stacking aren't told apart. Wavenumbers are with the slab held still, so by the reduced mass the stretch of a bond to one of its atoms is too low, by up to about half where that atom is much the lighter. The layer is held still too, so the stretch of a heavy atom's bond to one of its light atoms can be several times too low. The layer's copies are spectators, and whatever the equation names is added to them. Every structure has that same count, which stay whole on the slab but are arranged anew, and its energy is taken against the layer alone, as its own search arranged it, which needn't be the lowest way. What is added can squeeze the spectators into the rest of a small cell, which can cost more than on a wide face at this coverage. Only a metal atom that is added, bare or in a complex, may bond to spectators, and not if one of its ligands is their like. Any other bond to one counts as another species, and so as another step. Whether such a layer would form, or last at a process's temperature, isn't tested here.", "the_layer_alone_in_rev-vdW-DF2": {"copies_by_their_bonds": {"O to 3 Mo": 7}}, "known_errors": ["Against 9 binding energies of H, O and small molecules on Ru, Rh and Ir, derived from measurements, the mean absolute error was 0.33 eV (29% of the mean size) in rev-vdW-DF2, 0.49 (43%) in r²SCAN+rVV10, 0.33 (29%) in optB88-vdW and 0.29 (25%) in RPBE. In rev-vdW-DF2, all of them were too strong. RPBE's error is mostly that of NH₃ and two alkanes, which it binds too weakly or not at all. In rev-vdW-DF2, 7 differences between them of over 0.2 eV (0.61 on average) were 25% off, and 100% had the right sign. So rev-vdW-DF2 missed our pass mark (0.2 eV and 25%, with differences under 50% off and 85% right in sign). Trends between faces are barely tested. No measured case had a halogen, a precursor or a large ligand, or was on Mo or a compound.", "That check is of clean faces. Among spectators only two values were checked, water's binding among O on Ru and CO's barrier to burning among O on Rh (with 0.44 of a layer, against the measured 0.5), and the mean absolute error was 0.18 eV (20% of the mean size) in rev-vdW-DF2, 0.33 (37%) in r²SCAN+rVV10, 0.18 (21%) in optB88-vdW and 0.27 (30%) in RPBE. These are too few for a pass.", "A lower arrangement may exist. A fragment that is no step's reactant has seldom had such a start.", "Of 161 random states and tops on covered faces, a search twice as long from another seed found one lower by over 0.1 eV for 29 (18%), by 1.12 eV at most, and only a higher one for 25. It found one for 1 of the 2 that had none.", "In 14 random cases with no spin in the narrower cells, VASP's r²SCAN+rVV10 gave the saddles' heights over their two ends within 0.008 eV of this program's on average (1.0% of their mean size), and 0.04 eV at worst."], "search": "The learned potential PET-MAD relaxed 72 starts, and then 32 changes to the lowest. Another learned potential relaxed the lowest again. DFT relaxed 5 of the proposed structures.", "reaction": "H2O(g) → OH* + 0.5 H2(g)", "its_energy_eV": {"covered": {"rev-vdW-DF2": -1.31, "r²SCAN+rVV10": -1.47, "optB88-vdW": -1.34, "RPBE": -0.73, "range": "0.74 eV, 61% of their mean size (0.16 eV without RPBE)", "signs": "agree"}, "clean": {"rev-vdW-DF2": -1.41, "r²SCAN+rVV10": -1.56, "optB88-vdW": -1.47, "RPBE": -0.88}}, "rise_from_the_clean_face_eV": {"rev-vdW-DF2": 0.1, "r²SCAN+rVV10": 0.09, "optB88-vdW": 0.13, "RPBE": 0.15, "range": "0.06 eV, 51% of their mean size (0.04 eV without RPBE)", "signs": "agree"}, "in_rev-vdW-DF2": {"bonded": "O to 3 Mo", "bonded_on_the_clean_face": "O to 3 Mo", "bonds_to_the_slab_Å": {"O1–Mo(s)": [2.12, 2.2, 2.25]}, "own_bonds_Å": {"O1–H2": 0.98}, "bader_charge_e": -0.59, "bader_charges_e": {"O1": -1.18, "H2": 0.59}, "work_function_eV": {"the_layer_alone": 5.21, "with_it": 4.81}, "wavenumbers_cm-1": "253 312 443 567 651 3611", "to_the_nearest_spectators_Å": ["O1–O(l) 2.73", "O1–O(l) 2.77", "O1–O(l) 3.07"], "structure_Å": "O1 0.00 0.00 1.33; H2 -0.07 0.01 2.30; Mo(s) -1.34 0.97 -0.01; Mo(s) -0.16 -1.80 -0.02; Mo(s) 1.42 1.00 -0.03; O(l) -2.72 0.02 1.15; O(l) 2.76 -0.06 1.13; O(l) -1.66 -2.57 1.19"}, "run_times": ["a search for a fragment's layers with the learned potential PET-MAD (89 atoms): 1,288 s on 16 vCPUs (AMD EPYC).", "anneals by molecular dynamics, and relaxations with a learned potential, and not DFT (71 atoms): 128 s on one shared H100.", "relaxations with a learned potential, and not DFT, 2 runs (71 to 73 atoms): 1 to 2 s each on one shared H100.", "rev-vdW-DF2 relaxation of a slab in our DFT code, 10 runs (71 to 73 atoms): 40 to 233 s each on 16 vCPUs (AMD EPYC, Intel Xeon).", "rev-vdW-DF2 single point on a slab in our DFT code, with a search for lower electronic states, 3 runs (71 to 73 atoms): 17 to 379 s each on 16 vCPUs (AMD EPYC).", "a search for a fragment's poses with the learned potential PET-MAD (66 atoms): 62 s on 16 vCPUs (AMD EPYC).", "a search for a fragment's poses among spectators with the learned potential PET-MAD (73 atoms): 205 s on 16 vCPUs (Intel Xeon).", "r²SCAN+rVV10 single point on a slab in our DFT code, with a search for lower electronic states, 2 runs (71 to 73 atoms): 104 to 200 s each on 16 vCPUs (AMD EPYC).", "optB88-vdW single point on a slab in our DFT code, with a search for lower electronic states, 2 runs (71 to 73 atoms): 49 to 54 s each on 16 vCPUs (AMD EPYC).", "RPBE single point on a slab in our DFT code, with a search for lower electronic states, 2 runs (71 to 73 atoms): 33 to 34 s each on 16 vCPUs (AMD EPYC).", "rev-vdW-DF2 force constants of an adsorbate by finite differences in our DFT code (73 atoms): 378 s on 16 vCPUs (Intel Xeon)."]}